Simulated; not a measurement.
{"formula": "RuPdPt2", "space_group": "P4/mmm", "property": "Mössbauer parameters", "of": {"nucleus": "99Ru"}, "method": {"name": "r²SCAN", "program": "dft", "known_error": "In our tests its isomer shifts missed 11 measured ones by 0.06 mm/s on average, of a range of 1.9."}, "notes": ["The parameters are for atoms at rest. Velocities are for the γ ray of 89.4 keV. The coupling is eQVzz, for the excited level's tabulated quadrupole moment Q of +231 mb (Stone, IAEA, INDC(NDS)-0833, 2021).", "The isomer shift is against Ru metal, from the density at the nucleus by a straight line that is fitted to the measured shifts of 11 sites. Four of those are complex ions, which we calculated in salts of our own choice. We haven't compared this nucleus's calculated couplings with measured ones.", "Spin–orbit coupling is left out, which can move the gradients at and beside Pt. In our tests it moved some heavy elements' by next to nothing, and Bi's in Bi₂Se₃ by over half."], "structure": {"cell": {"a": 2.744, "c": 7.816}, "sites": [["Ru", "1a", 0, 0, 0], ["Pd", "1b", 0, 0, 0.5], ["Pt", "2h", 0.5, 0.5, 0.2383]], "relaxed_in": "r²SCAN", "starting_structure": "a calculated one from the Alexandria database"}, "values": {"sites": {"Ru": {"isomer_shift_mm_per_s": -0.24, "quadrupole_coupling_mm_per_s": -0.09, "Vzz_1e21_V_per_m2": -1.18, "asymmetry": 0, "Vzz_axis": "along c"}}}, "ground_state": {"method": "r²SCAN", "program": "dft", "energy_above_hull_meV_per_atom": 8, "magnetic_order": "none"}, "notes_on_the_results": {"notes": ["By Löwdin's projections, Ru's d orbitals hold 7.18 electrons, and dxy + dx²−y² − (dxz + dyz)/2 − dz² is +0.01, with z along the axis of Vzz. These counts move charge from anions to cations, so they compare only between sites with like neighbours, and to about 0.03 electron. A positive imbalance makes Vzz more positive, but uneven p orbitals, which aren't counted, often outweigh it."]}, "run_times": {"this_property": ["r²SCAN single point with electric field gradients (4 atoms, 16,820 k-points): 17 s on 16 vCPUs (AMD EPYC).", "r²SCAN single point with electric field gradients (4 atoms, 6,776 k-points): 31 s on 4 vCPUs (AMD EPYC).", "r²SCAN single point (4 atoms, 3,468 k-points): 21 s on 4 vCPUs (AMD EPYC).", "Together these used 8.0 vCPU-minutes."]}}